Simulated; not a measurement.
{"formula": "Sr2(VO)3(SeO3)5", "space_group": "Pnma", "property": "a calculation that gave no result", "of": "relaxed structure and ground state", "method": {"name": "SCAN", "program": "VASP 6.6.1", "in_general": "The crystal is relaxed with density functional theory in VASP, a plane-wave PAW code, using SCAN, a meta-GGA functional, with spin. DFT starts from a learned potential's guess (PET-MAD or PET-OMat) where that lies near the starting structure, and from the starting structure too where the guess goes far. A few collinear magnetic orders are tried wherever a moment survives, and the relaxation keeps the starting symmetry unless such an order lowers it. All this is at 0 K, for perfectly ordered crystals, without zero-point energy, spin–orbit coupling, a Hubbard U or long-range dispersion forces. VASP gives the energies, forces and stresses, and our own optimiser moves the atoms and the cell, with the stress corrected for the finite cutoff."}, "notes": ["Its times may leave out other runs that it had begun."], "structure": {"relaxed_in": null, "starting_structure": "a measured one from the Crystallography Open Database", "before_relaxation": {"space_group": "Pnma", "cell": {"a": 16.921, "b": 10.644, "c": 9.059}, "sites": [["Sr", "4c", 0.191, 0.25, 0.1143], ["Sr", "4c", 0.2824, 0.25, 0.6449], ["V", "4c", 0.4794, 0.25, 0.5207], ["V", "8d", 0.1593, 0.5076, 0.4694], ["Se", "4c", 0.0628, 0.25, 0.6036], ["Se", "8d", 0.0471, 0.0187, 0.1825], ["Se", "8d", 0.1854, 0.5195, 0.8214], ["O", "4c", 0.044, 0.25, 0.7813], ["O", "4c", 0.4323, 0.25, 0.368], ["O", "8d", 0.0604, 0.1154, 0.0331], ["O", "8d", 0.0889, 0.6065, 0.4646], ["O", "8d", 0.0898, 0.6157, 0.1191], ["O", "8d", 0.1215, 0.0827, 0.2831], ["O", "8d", 0.1302, 0.1305, 0.6005], ["O", "8d", 0.2172, 0.5653, 0.6505], ["O", "8d", 0.2394, 0.6199, 0.9219], ["O", "8d", 0.2482, 0.1059, 0.8604]]}}, "notes_on_the_results": {"notes": ["It was stopped before it finished."]}, "run_times": {"this_calculation": ["The learned potential PET-OMat, first guess at the structure, which DFT may not use (112 atoms): 34 s on 4 vCPUs (AMD EPYC).", "VASP, SCAN single point (112 atoms, 4 k-points, spin-polarised, light settings): 89 min on 16 vCPUs (AMD EPYC).", "The learned potential PET-OMat, finite-difference Hessian to precondition DFT's relaxation (112 atoms): 43 s on 4 vCPUs (AMD EPYC).", "VASP, SCAN relaxation, unfinished (112 atoms, 4 k-points, spin-polarised): 97 min on 32 vCPUs (AMD EPYC).", "Together these used 75 vCPU-hours."]}}